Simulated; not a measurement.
{"formula": "BaNpMoO6", "space_group": "C2", "property": "orbital make-up of the electronic states", "method": {"name": "r²SCAN+U (U = 1 eV on Np and 2.7 eV on Mo), with Löwdin's projections of the states", "program": "dft", "known_error": "We haven't tested it with a U on an f shell, and without a U another choice of orbitals often changes a share by 10 to 60% of itself, and typically moves a centre by 0.1 eV, or by 0.3 for an early metal's d and 0.7 for a metal's p."}, "notes": ["The DFT code projects the states on free atoms' orbitals, made orthogonal by Löwdin's method, and our own script averages over energy, so counts and shares are approximate.", "A shell's centre is the mean energy of the middle 80% of its filled states, over all its element's atoms, and its marks are the means around their 10% and 90% points. Its count includes its share of the bonds, so a formally empty shell has one too.", "What a shell has below the lowest energy that is counted, as in the 2s bands of N, O and F, is left out, so its count can be short.", "Energies are from the valence-band top, and states are counted down to −12 eV, or −17 for Ba 5p. A shell may have gaps between its marks, so its centre is a mean and needn't be a level. Weight in a distant band can pull a mark far out, and the centre too.", "The U lowers the filled states of the shell that it acts on and raises the empty ones, so these figures depend on its size.", "In reality the 5f states of Np are much changed by spin–orbit coupling and by correlation, which are left out, so their figures are only a rough guide.", "The shares of the highest filled and the lowest empty state are means over any states that are degenerate with them. Those within 0.3 eV can differ, since a flatter band nearby can outweigh that state.", "The rest of the states lies in shells that aren't named, such as most elements' outer s, or in no orbital, as between the atoms. Most metals' empty p shells aren't projected on, so their neighbours' counts and shares take in part of that weight.", "The empty d shell of Ba is projected on for the shares, and not for the counts.", "The d shells of Ba and Np are wide enough to take in part of the neighbours' states, so their weight in the filled states can be too high.", "These states are calculated without spin–orbit coupling, which would split Ba 5p.", "The remaining notes are on the crystal's structure and ground state.", "The ground state's moments on neptunium are the spins alone, without the orbital moments that spin–orbit coupling brings. The real moments on neptunium, and their order, may be quite different, or they may vanish.", "The gap in r²SCAN+U may be too narrow, but a U on Mo or W can also open a gap in a crystal that is really a metal.", "r²SCAN+U can choose the wrong magnetic order, or give one to a crystal that really has none."], "caution": "The crystal's structure or ground state is in some doubt; see the notes after the results.", "values": {"filled_shells": {"Ba 5p": {"electrons_per_atom": 5.9, "centre_eV": -11.82, "lower_mark_eV": -11.9, "upper_mark_eV": -11.0}, "Np 6d": {"electrons_per_atom": 1.6, "centre_eV": -4.86, "lower_mark_eV": -5.8, "upper_mark_eV": -3.2}, "Np 5f": {"electrons_per_atom": 3.6, "centre_eV": -2.69, "lower_mark_eV": -4.5, "upper_mark_eV": -1.1}, "Mo 4d": {"electrons_per_atom": 3.7, "centre_eV": -4.01, "lower_mark_eV": -5.8, "upper_mark_eV": -0.3}, "O 2p": {"electrons_per_atom": 4.7, "centre_eV": -3.78, "lower_mark_eV": -5.5, "upper_mark_eV": -2.2}}, "shares_within_0.3_eV_of_the_valence_band_top_percent": {"Mo 4d": 46, "O 2p": 37, "Np 5f": 11, "Np 6d": 2, "Ba 5d": 2, "the rest": 3}, "shares_within_0.3_eV_of_the_conduction_band_bottom_percent": {"Np 5f": 73, "O 2p": 14, "Mo 4d": 9, "Ba 5d": 1, "the rest": 2}, "shares_of_the_highest_filled_state_percent": {"O 2p": 44, "Mo 4d": 37, "Np 5f": 14, "Ba 5d": 2, "the rest": 3}, "shares_of_the_lowest_empty_state_percent": {"Np 5f": 64, "Mo 4d": 25, "O 2p": 8, "Ba 5d": 1, "the rest": 1}, "other_spins_edge_below_the_valence_band_top_eV": 1.76, "other_spins_edge_above_the_conduction_band_bottom_eV": 0.37, "top_and_bottom_have_opposite_spins": false}, "structure": {"cell": {"a": 5.629, "b": 9.367, "c": 5.706, "beta": 91.62}, "sites": [["Ba", "2a", 0, 0, 0], ["Np", "2b", 0, 0.3319, 0.5], ["Mo", "2b", 0, 0.6768, 0.5], ["O", "4c", 0.1296, 0.5008, 0.6889], ["O", "4c", 0.1813, 0.8052, 0.7022], ["O", "4c", 0.1899, 0.1851, 0.692]], "relaxed_in": "r²SCAN+U (U = 1 eV on Np and 2.7 eV on Mo)", "starting_structure": "a calculated one from the Alexandria database"}, "ground_state": {"method": "r²SCAN+U", "program": "dft", "energy_above_hull_meV_per_atom": 227, "magnetic_order": "ferromagnetic", "kind_of_order_is_decided_in_this_method": false}, "notes_on_the_results": {"notes": ["The highest energy at which Ba 5p holds most of the states is −11.69 eV, and the next band begins 5.50 eV above that.", "The remaining notes are on the crystal's structure and ground state.", "The magnetic order is undecided, since the lowest states are too close to rank with confidence.", "The electrons with a U may settle in several states, and this is the lowest that a search found in this cell."]}, "run_times": {"this_property": ["r²SCAN+U single point with density of states, 2 runs (9 atoms, 5×5×5 k-mesh, 1,440-point k-mesh for the density of states, spin-polarised): 82 to 88 s each on 16 vCPUs (Intel Xeon).", "Of these, the runs added for the analysis of the shells (methods run: r²SCAN+U) used 22 vCPU-minutes.", "Of these, the runs added for the analysis of the band edges (methods run: r²SCAN+U) used 23 vCPU-minutes.", "A calculation may also rest on runs that weren't added for it."]}}